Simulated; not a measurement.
{"formula": "Rh2O3", "space_group": "Pbcn", "property": "spin–orbit splittings at the band edges", "method": {"name": "r²SCAN with spin–orbit coupling", "program": "dft", "known_error": "In our tests on 11 semiconductors with no atom heavier than tellurium, r²SCAN's split-off energies were typically 5% under the measured ones (in Carrier and Wei, arXiv:cond-mat/0403409), while its gaps are usually too narrow, and its spin splittings have had only one test against measurement (Sakano et al., arXiv:1205.3005)."}, "notes": ["The bands, and so the gap, were made self-consistent with spin–orbit coupling, with no atom moved.", "The crystal has an inversion, which with time reversal keeps every level twofold, so no band's spins are split.", "Coordinates of k are in the reciprocal axes of the conventional cell.", "The remaining notes are on the crystal's structure and ground state.", "The measured crystal that matches it was made under high pressure, and may be only metastable at normal pressure."], "caution": "The crystal's structure or ground state is in some doubt; see the notes after the results.", "values": {"r²SCAN_gap_without_the_coupling_eV": 0.98, "r²SCAN_gap_with_the_coupling_eV": 0.99, "valence_top_at": "near k = (0, 0.16, 0)", "conduction_bottom_at": "near k = (0, 0.2, 0)", "valence_spin_splitting_meV": 0, "valence_spin_splitting_coefficient_α_eV_Å": 0, "conduction_spin_splitting_meV": 0, "conduction_spin_splitting_coefficient_α_eV_Å": 0}, "measured": ["Measured on Rh2O3 (I, R-3c): band gap 1.4 eV.", "Measured on Rh2O3 (Rh2O3-I, corundum, R-3c): optical gap 1.22 eV (indirect, weak transition near 830 nm, reflectance)."], "structure": {"cell": {"a": 7.265, "b": 5.182, "c": 5.389}, "sites": [["Rh", "8d", 0.1063, 0.2497, 0.0308], ["O", "4c", 0, 0.5511, 0.25], ["O", "8d", 0.1512, 0.1063, 0.3871]], "relaxed_in": "r²SCAN", "starting_structure": "a measured one from the Crystallography Open Database"}, "ground_state": {"method": "r²SCAN", "program": "dft", "energy_above_hull_meV_per_atom": 0, "magnetic_order": "none"}, "notes_on_the_results": {"notes": ["Without the coupling, neither edge is a threefold level that lies clear of the other bands, so no split-off energy is given.", "The remaining notes are on the crystal's structure and ground state.", "In our tests on compounds of Rh, Ir, Pd, Pt or Au with oxygen or a halogen, so narrow a gap in r²SCAN was typically 45 to 65% narrower than HSE06's, which may itself be too wide."]}, "run_times": {"this_property": ["r²SCAN+SOC single point with band energies (20 atoms, 72 k-points, with a search for the band edges over many further k-points): 3.5 min on 16 vCPUs (AMD EPYC)."]}}